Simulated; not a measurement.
{"subject": "A step of wet etching: the In–O bond of In(OH)₂(H₂O)–OIn(OH)₂(H₂O), attacked in water by HF, with 3 further water molecules", "context": "The cluster is a free molecule that stands for one site of In₂O₃, with no lattice to hold it. A metal starts with at most four neighbours here, fewer than it has in many solids, and so may react far more easily than its film. Its levels include its uptake of water, which is taken to be fast, so they aren't like for like with a nonmetal's. It can take up only the case's own few waters, which it shares with any second metal, so it may still have too few. The etchant is met in dilute HF. Clusters and etchants are crossed systematically, so this needn't be a workable etch, and one step's rate isn't a film's etch rate.", "cluster_smiles": "[OH][In]([OH])(<-[OH2])[O:2][In:1]([OH])([OH])<-[OH2]", "etchant_smiles": "[FH:3]", "numbered_atoms": "1 is the centre, 2 leaves it, and 3 or an atom like it attacks. Protons on N, O, S and halogens are free to move, so the names are of the starting forms.", "total_charge": 0, "method": {"search": "A learned potential (OrbMol-v2), with a correction for the solvent that we fitted to DFT, searched at random for the complexes, intermediates and saddles, with protons passing directly or by way of the other molecules. It kept only paths on which the named etchant breaks the named bond, though a water may bind the centre too, and which leave the cluster's other bonds whole. So an attack by another of the molecules, on another bond or on a capping group may be faster. It also left out structures with a further bridge to a metal, which can be much lower. Most of that search ran on a quicker network that we taught to copy the potential, which then refined the lowest. A second search tried more of the waters on each metal, and other ways of sharing them and their protons, at the minima and saddles of the likelier paths, and a third did so again at those that then seemed to decide the barrier. DFT converged those that seemed clearly lower, and ωB97M-V chose among them. B3LYP-D4 binds each of a metal's ligands about 10 kJ/mol more weakly than ωB97M-V. That, and its liking for H₃O⁺, were then allowed for in choosing those forms, the paths and the side wells. All structures are closed shells, so no path by way of radicals, or of the solid's own electrons and holes, was searched.", "structures_and_vibrations": "B3LYP-D4 in PySCF, in a C-PCM continuum of water with SMD's radii (but at least 2 Å for metals), then converged the lowest candidates, followed each saddle downhill to both its ends by relaxations in short steps, and gave the vibrations, by differences of its forces. Its basis is def2-SVP on H to F, and def2-TZVP on heavier atoms without the main groups' f functions, with diffuse functions on N, chalcogens and halogens. Every structure, vibration and energy here is from DFT or beyond. ", "energies": "Final energies are single points by PySCF, in the def2-TZVPD basis with density fitting, in SMD's continuum of water at 25 °C, with SMD18's radii for Br and I and at least 2 Å for each metal. Elements past Kr have def2's scalar-relativistic core potentials, and there is no other relativity, no spin–orbit coupling and no counterpoise correction. The second continuum is C-PCM, with 1.2 times the van der Waals radii (1.32 Å for H, and at least 2.4 Å for metals) and no surface tensions. The values in a vacuum are on the same structures. There most ions with two or more negative charges don't bind their last electrons, which only the basis holds in. CCSD(T) is a composite estimate of its basis limit in a vacuum, with ωB97M-V's solvation energy added: Hartree–Fock in quadruple zeta, MP2's correlation extrapolated from triple and quadruple zeta (both by PySCF), and Psi4's DLPNO-CCSD(T) less its local MP2 in triple zeta, with its normal cut-offs, but for a tight one on pairs and looser ones on triples. The bases are jun-cc-pV(n+d)Z for H, B to F and Al to Cl, cc-pwCVnZ for the d block, and aug-cc-pwCVnZ less its highest diffuse shell for the heavier p block, with core potentials from Cu on. The d block's outer cores and the heavier p block's d shells are correlated, and other cores are frozen. On 14 small reactions of ours, the local approximation was 0.014 eV (0.6% of their mean size) from canonical CCSD(T) on average, and at most 0.04 eV (3%), and bound every complex a little too weakly.", "charges_and_bond_orders": "Charges, Wiberg's bond orders (both in intrinsic atomic orbitals) and frontier levels are ωB97M-V's in SMD. Atoms are numbered by their lines in that point's own structure, and angles are in degrees.", "free_energies": "A free energy adds to each method's energy the zero-point and thermal terms of a rigid rotor and harmonic oscillator, with Grimme's free-rotor entropy for soft modes, at 1 mol/L. Each state is the lowest arrangement that was found for it, with no symmetry number or entropy of conformers, so values are for one bond. Changes of conformer and of hydrogen bonds, the moves of protons away from an intermediate's centre or within the reactants' and products' complexes, and a metal's uptake of water are all taken to be fast.", "barriers_and_rates": "The barrier is the largest rise in free energy along the path, from the separate reactants, their complex, or any intermediate that is reached before that rise's top. B3LYP-D4, with estimated thermal terms, judges which minima off the path are so reached. But where such a minimum seemed deep enough to raise the barrier, and its way in lay within about 30 kJ/mol of that top, ωB97M-V at 25 °C settles it for all methods. Every method's barrier is along the path that is lowest by ωB97M-V, which needn't be its own lowest. Rates are Eyring's, with no tunnelling or recrossing. The continuum is that of pure water at 25 °C at every temperature, which is a rough stand-in for a hot or concentrated bath, and its own entropy is counted in the energy. Bringing molecules together costs a gas's entropy here, so a barrier from the separate reactants probably grows too fast with temperature, by roughly 15 kJ/mol in 100 K, and these rates give no reliable activation energy."}, "known_errors": "These calculations missed their check against measurements, in every method. On 31 measured rates of molecules in water, ωB97M-V's barriers are 13 kJ/mol (17%) off on average, which is over a hundredfold in rate. It orders 49 of 53 clearly different pairs of molecules' rates rightly, but its differences are about as far off as the measured ones are large. Against 19 etch rates of Si, Ge and their compounds, each taken as one site's barrier, it's 27 kJ/mol (30%) off, and orders only 16 of 21 clear pairs rightly, so it doesn't predict selectivities. Its 22 activation energies are 30 kJ/mol (51%) too low on average. No molecule tested an oxidation, fluoride's attack on Si, or any bond of Si or Ge but Si–O, and nothing tested HfO₂, ZrO₂, a low-k film or any III–V compound but AlN. For metals, ωB97M-V's barriers are 15 kJ/mol (29%) too low on average for eight exchanges on dissolved Al and Ga. Against nine etch rates of metals' oxides they are 44 (54%) too low, and order only 8 of 14 clear pairs rightly. In our own tests, three new searches in place of the one, with an earlier and less thorough way of following them up, moved 102 barriers by 4 kJ/mol (6%) on average, 13 of them by over 10, and by at most 26. Converging and vibrating the structures again in a triple-zeta basis on every atom moved 21 smaller cases' barriers by 1.2 kJ/mol (1.4%) on average, and by at most 4. The forces leave out the grid's response. Adding it, on a finer grid, moved 34 structures' free energies by 0.3 kJ/mol on average (0.4% of a typical barrier), and by at most 3.", "separate_reactants": {"about": "The zero of every level is the cluster alone at 1 mol/L, and the etchant together with its waters at 1 mol/L, each in the continuum. The cluster's form has OH(In) and OH(In)(In) in place of the named form's O(In)(In) and OH₂(In), since none was found that is clearly lower by ωB97M-V. Its metal has taken up no more water there, so the other levels include any that it then binds.", "cluster": {"centre": "In6", "centre's_charge": 1.66, "centre's_neighbours": [{"atoms": "In6–O5", "group": "OH(In), which leaves", "length_ang": 2.16, "bond_order": 0.38, "charge": -0.91, "hydrogen_bonds_accepted": 0}, {"atoms": "In6–O7", "group": "OH", "length_ang": 2.063, "bond_order": 0.56, "charge": -0.96, "hydrogen_bonds_accepted": 1, "angle_from_the_leaving_atom": 94}, {"atoms": "In6–O8", "group": "OH", "length_ang": 2.091, "bond_order": 0.5, "charge": -0.92, "hydrogen_bonds_accepted": 1, "angle_from_the_leaving_atom": 99}, {"atoms": "In6–O9", "group": "OH", "length_ang": 2.041, "bond_order": 0.64, "charge": -0.98, "hydrogen_bonds_accepted": 0, "angle_from_the_leaving_atom": 112}], "highest_filled_eV": -10.6, "lowest_empty_eV": -0.136}, "etchant_with_its_waters": {"molecules": "HF + 3 H₂O", "highest_filled_eV": -11.694}}, "mechanism": "binding first: the metal takes a new group, beside its waters or in place of one, and the bond breaks afterwards", "lowest_path_found": [{"point": "the reactants' complex", "molecules": "In₂H₁₅O₁₀⁺ + F⁻", "free_energy_at_25_C_kJ_per_mol": {"ωB97M-V": -75.3, "PBE0-D3(BJ)": -58.8, "r²SCAN-D4": -83.4, "LC-ωPBE-D3(BJ)": -67.8, "ωB97M-V in C-PCM": -92.6}, "energy_without_thermal_terms_by_ωB97M-V_kJ_per_mol": -146.8, "centre": "In6", "centre's_charge": 1.58, "centre's_neighbours": [{"atoms": "In6–O5", "group": "OH(In), which leaves", "length_ang": 2.179, "bond_order": 0.36, "charge": -0.9, "hydrogen_bonds_accepted": 0}, {"atoms": "In6–O7", "group": "OH", "length_ang": 2.121, "bond_order": 0.46, "charge": -0.92, "hydrogen_bonds_accepted": 1, "angle_from_the_leaving_atom": 88}, {"atoms": "In6–O8", "group": "OH₂", "length_ang": 2.273, "bond_order": 0.29, "charge": -0.77, "hydrogen_bonds_accepted": 0, "angle_from_the_leaving_atom": 90}, {"atoms": "In6–O9", "group": "OH₂", "length_ang": 2.315, "bond_order": 0.26, "charge": -0.75, "hydrogen_bonds_accepted": 0, "angle_from_the_leaving_atom": 81}, {"atoms": "In6–O12", "group": "OH", "length_ang": 2.08, "bond_order": 0.56, "charge": -1.01, "hydrogen_bonds_accepted": 0, "angle_from_the_leaving_atom": 166}, {"atoms": "In6–O13", "group": "OH₂", "length_ang": 2.328, "bond_order": 0.23, "charge": -0.72, "hydrogen_bonds_accepted": 0, "angle_from_the_leaving_atom": 82}]}, {"point": "saddle 1", "what": "Between the two ends of its descents, In6–F10 forms.", "unstable_mode_per_cm": "103i", "that_mode_mostly_changes": ["In6–F10"], "free_energy_at_25_C_kJ_per_mol": {"ωB97M-V": -44.8, "PBE0-D3(BJ)": -20.4, "r²SCAN-D4": -52.5, "LC-ωPBE-D3(BJ)": -30.8, "ωB97M-V in C-PCM": -64.8}, "energy_without_thermal_terms_by_ωB97M-V_kJ_per_mol": -117.1, "centre": "In6", "centre's_charge": 1.58, "centre's_neighbours": [{"atoms": "In6–O5", "group": "OH(In), which leaves", "length_ang": 2.123, "bond_order": 0.42, "charge": -0.89, "hydrogen_bonds_accepted": 0}, {"atoms": "In6–O7", "group": "OH₂", "length_ang": 2.371, "bond_order": 0.22, "charge": -0.75, "hydrogen_bonds_accepted": 0, "angle_from_the_leaving_atom": 84}, {"atoms": "In6–O8", "group": "OH₂", "length_ang": 2.3, "bond_order": 0.27, "charge": -0.76, "hydrogen_bonds_accepted": 0, "angle_from_the_leaving_atom": 99}, {"atoms": "In6–O9", "group": "OH₂", "length_ang": 2.284, "bond_order": 0.27, "charge": -0.76, "hydrogen_bonds_accepted": 0, "angle_from_the_leaving_atom": 83}, {"atoms": "In6–F10", "group": "F", "length_ang": 2.539, "bond_order": 0.16, "charge": -0.69, "hydrogen_bonds_accepted": 2, "angle_from_the_leaving_atom": 80}, {"atoms": "In6–O11", "group": "OH", "length_ang": 2.059, "bond_order": 0.6, "charge": -0.99, "hydrogen_bonds_accepted": 0, "angle_from_the_leaving_atom": 172}, {"atoms": "In6–O12", "group": "OH₂", "length_ang": 2.354, "bond_order": 0.23, "charge": -0.72, "hydrogen_bonds_accepted": 0, "angle_from_the_leaving_atom": 88}]}, {"point": "intermediate 1", "what": "an intermediate with the bond whole, and a new group other than water on the metal", "molecules": "In₂H₁₃O₉F + H₂O", "free_energy_at_25_C_kJ_per_mol": {"ωB97M-V": -87.0, "PBE0-D3(BJ)": -70.1, "r²SCAN-D4": -94.5, "LC-ωPBE-D3(BJ)": -80.6, "ωB97M-V in C-PCM": -113.1}, "energy_without_thermal_terms_by_ωB97M-V_kJ_per_mol": -150.7, "centre": "In6", "centre's_charge": 1.59, "centre's_neighbours": [{"atoms": "In6–O5", "group": "OH(In), which leaves", "length_ang": 2.213, "bond_order": 0.32, "charge": -0.91, "hydrogen_bonds_accepted": 0}, {"atoms": "In6–O7", "group": "OH₂", "length_ang": 2.282, "bond_order": 0.27, "charge": -0.76, "hydrogen_bonds_accepted": 0, "angle_from_the_leaving_atom": 95}, {"atoms": "In6–O8", "group": "OH", "length_ang": 2.118, "bond_order": 0.46, "charge": -0.92, "hydrogen_bonds_accepted": 1, "angle_from_the_leaving_atom": 86}, {"atoms": "In6–O9", "group": "OH₂", "length_ang": 2.345, "bond_order": 0.23, "charge": -0.72, "hydrogen_bonds_accepted": 0, "angle_from_the_leaving_atom": 86}, {"atoms": "In6–F10", "group": "F", "length_ang": 2.095, "bond_order": 0.42, "charge": -0.74, "hydrogen_bonds_accepted": 0, "angle_from_the_leaving_atom": 176}, {"atoms": "In6–O12", "group": "OH", "length_ang": 2.111, "bond_order": 0.48, "charge": -0.95, "hydrogen_bonds_accepted": 1, "angle_from_the_leaving_atom": 86}], "imaginary_modes_counted_as_real_per_cm": ["44i"]}, {"point": "saddle 2", "what": "Between the two ends of its descents, In6–O5 breaks.", "unstable_mode_per_cm": "90i", "that_mode_mostly_changes": ["O5–In6"], "free_energy_at_25_C_kJ_per_mol": {"ωB97M-V": -48.5, "PBE0-D3(BJ)": -40.0, "r²SCAN-D4": -60.9, "LC-ωPBE-D3(BJ)": -45.6, "ωB97M-V in C-PCM": -70.6}, "energy_without_thermal_terms_by_ωB97M-V_kJ_per_mol": -116.3, "centre": "In6", "centre's_charge": 1.62, "centre's_neighbours": [{"atoms": "In6–O5", "group": "OH(In), which leaves", "length_ang": 3.045, "bond_order": 0.07, "charge": -0.91, "hydrogen_bonds_accepted": 1}, {"atoms": "In6–O7", "group": "OH", "length_ang": 2.092, "bond_order": 0.49, "charge": -0.91, "hydrogen_bonds_accepted": 1, "angle_from_the_leaving_atom": 85}, {"atoms": "In6–O8", "group": "OH", "length_ang": 2.077, "bond_order": 0.53, "charge": -0.93, "hydrogen_bonds_accepted": 1, "angle_from_the_leaving_atom": 76}, {"atoms": "In6–O9", "group": "OH₂", "length_ang": 2.236, "bond_order": 0.3, "charge": -0.76, "hydrogen_bonds_accepted": 0, "angle_from_the_leaving_atom": 95}, {"atoms": "In6–F10", "group": "F", "length_ang": 2.058, "bond_order": 0.46, "charge": -0.72, "hydrogen_bonds_accepted": 0, "angle_from_the_leaving_atom": 160}, {"atoms": "In6–O12", "group": "OH₂", "length_ang": 2.28, "bond_order": 0.27, "charge": -0.76, "hydrogen_bonds_accepted": 0, "angle_from_the_leaving_atom": 55}]}, {"point": "the products' complex", "molecules": "InH₈O₅F + InH₇O₅", "free_energy_at_25_C_kJ_per_mol": {"ωB97M-V": -57.6, "PBE0-D3(BJ)": -41.1, "r²SCAN-D4": -63.6, "LC-ωPBE-D3(BJ)": -53.1, "ωB97M-V in C-PCM": -81.0}, "energy_without_thermal_terms_by_ωB97M-V_kJ_per_mol": -108.9, "centre": "In6", "centre's_charge": 1.59, "centre's_neighbours": [{"atoms": "In6–O5", "group": "OH(In), which leaves", "length_ang": 4.145, "bond_order": 0, "charge": -0.92, "hydrogen_bonds_accepted": 1}, {"atoms": "In6–O7", "group": "OH", "length_ang": 2.111, "bond_order": 0.46, "charge": -0.91, "hydrogen_bonds_accepted": 1}, {"atoms": "In6–O8", "group": "OH", "length_ang": 2.087, "bond_order": 0.54, "charge": -1.02, "hydrogen_bonds_accepted": 0}, {"atoms": "In6–O9", "group": "OH₂", "length_ang": 2.268, "bond_order": 0.28, "charge": -0.77, "hydrogen_bonds_accepted": 0}, {"atoms": "In6–F10", "group": "F", "length_ang": 2.099, "bond_order": 0.41, "charge": -0.74, "hydrogen_bonds_accepted": 0}, {"atoms": "In6–O12", "group": "OH₂", "length_ang": 2.253, "bond_order": 0.29, "charge": -0.76, "hydrogen_bonds_accepted": 0}, {"atoms": "In6–O13", "group": "OH₂", "length_ang": 2.358, "bond_order": 0.22, "charge": -0.72, "hydrogen_bonds_accepted": 0}]}], "barrier": {"at_25_C_kJ_per_mol": {"ωB97M-V": 38.4, "PBE0-D3(BJ)": 38.4, "r²SCAN-D4": 33.6, "LC-ωPBE-D3(BJ)": 37.0, "ωB97M-V in C-PCM": 42.5}, "range_over_the_methods_kJ_per_mol": 8.9, "that_range_as_percent_of_ωB97M-V's_barrier": 23, "by_ωB97M-V_it_runs": "from intermediate 1 to saddle 2", "its_parts_by_ωB97M-V_kJ_per_mol": {"energy_in_a_vacuum": 47.5, "the_continuum": -13.1, "zero_point_energy": 0.7, "thermal_enthalpy": -4.1, "minus_T_times_entropy": 7.4}, "the_same_rise_by_the_structures'_B3LYP-D4_kJ_per_mol": 32.9}, "rates": [{"celsius": 25, "barrier_by_ωB97M-V_kJ_per_mol": 38.4, "log10_of_the_rate_per_second_with_1_mol_per_L_of_etchant": {"ωB97M-V": 6.1, "PBE0-D3(BJ)": 6.1, "r²SCAN-D4": 6.9, "LC-ωPBE-D3(BJ)": 6.3, "ωB97M-V in C-PCM": 5.4}}, {"celsius": 80, "barrier_by_ωB97M-V_kJ_per_mol": 39.6, "log10_of_the_rate_per_second_with_1_mol_per_L_of_etchant": {"ωB97M-V": 7.0, "PBE0-D3(BJ)": 7.1, "r²SCAN-D4": 7.7, "LC-ωPBE-D3(BJ)": 7.4, "ωB97M-V in C-PCM": 6.4}}], "net_reaction": {"about": "That bond's reaction with the neutral reagent, between separate molecules in the continuum with no explicit water, each at 1 mol/L but for water, which is pure. The form of [OH][In]([OH])(<-[OH2])[O][In]([OH])([OH])<-[OH2] that is used has OH(In) and OH(In)(In) in place of the named form's O(In)(In) and OH₂(In), since none was found that is clearly lower by ωB97M-V. Against eight measured equilibria, ωB97M-V's net reactions are 28 kJ/mol (109%) too favourable for the four in which HF replaces a borate's OH, and 6 (47%) off on average for the rest. Against the NBS tables (Wagman et al., J. Phys. Chem. Ref. Data 11, Suppl. 2, 1982), ωB97M-V in SMD hydrates a lone HF 14 kJ/mol (43%) too weakly, and a water 4 kJ/mol (16%) too strongly, which by itself makes the side with HF too high.", "smiles": "F + [OH][In]([OH])(<-[OH2])[O][In]([OH])([OH])<-[OH2] >> [OH][In]([OH])(<-[OH2])[F] + [OH][In]([OH])([OH])<-[OH2]", "free_energy_at_25_C_kJ_per_mol": {"ωB97M-V": -11.5, "PBE0-D3(BJ)": -5.7, "r²SCAN-D4": -6.1, "LC-ωPBE-D3(BJ)": -12.0, "CCSD(T)": -9.9, "ωB97M-V in C-PCM": -0.2}, "energy_without_thermal_terms_by_ωB97M-V_kJ_per_mol": 18.0}, "other_saddles_or_held_points": {"about": "These are the structures' own B3LYP-D4 energies, with no thermal terms, above the reactants' complex. None is on the paths above.", "list": [{"between": ["the products' complex", "an intermediate with the bond whole, and a new group other than water on the metal"], "is_a_saddle": true, "energy_kJ_per_mol": 41.5, "changing_bonds_ang": ["O–In 3.22"]}, {"between": ["intermediate 1", "an intermediate with the bond whole, and a new group other than water on the metal"], "is_a_saddle": true, "energy_kJ_per_mol": 44.8, "changing_bonds_ang": ["O–H 1.22", "O–H 1.09", "O–H 1.20", "O–H 1.38"]}]}, "starts_in_the_search": 11255, "series": ["M(OH)₂(H₂O)–OM(OH)₂(H₂O), in which what changes is the element M", "In(OH)₂(H₂O) bound to a metal through O, in which what changes is the group that leaves", "In(OH)₂(H₂O)–OIn(OH)₂(H₂O) with each etchant"], "structures_ang": {"the separate cluster": ["O 0.322 1.838 3.271", "In 0.537 1.237 1.348", "O 1.541 2.060 -0.217", "O 1.267 -0.824 1.585", "O -1.245 0.577 0.370", "In -0.916 -0.709 -1.333", "O 0.227 0.681 -2.341", "O 0.391 -2.078 -0.445", "O -2.656 -1.521 -2.023", "H 0.375 2.805 3.319", "H 1.168 1.620 -1.017", "H 0.954 -1.406 0.780", "H 2.234 -0.898 1.639", "H 0.788 0.245 -3.000", "H -0.058 -2.907 -0.220", "H -1.901 0.219 0.989", "H -3.028 -0.939 -2.705"], "the reactants' complex": ["O -2.293 -0.666 1.752", "In -0.240 0.270 2.139", "O 1.792 1.253 2.039", "O -0.961 2.108 1.480", "O 0.475 -0.884 0.496", "In 0.753 0.098 -1.428", "O 2.143 1.384 -0.474", "O -1.071 1.400 -1.046", "O -0.822 -1.483 -2.044", "F -2.797 -0.563 -0.726", "O 0.000 -0.414 4.053", "O 0.922 0.557 -3.450", "O 2.364 -1.560 -1.699", "H -2.514 -0.659 0.758", "H 1.993 1.349 1.023", "H -1.837 0.767 -0.981", "H -1.021 1.789 -0.114", "H 2.499 0.697 2.403", "H -1.879 2.231 1.766", "H -1.678 -1.225 -1.575", "H -1.012 -1.450 -2.995", "H 2.078 2.287 -0.817", "H -0.780 -0.927 4.315", "H -2.346 -1.592 2.035", "H 1.671 1.159 -3.575", "H 2.226 -2.331 -1.123", "H -0.067 -1.681 0.390", "H 2.402 -1.914 -2.603"], "saddle 1": ["O -1.500 2.241 -0.762", "In -2.004 0.573 0.794", "O -1.830 -1.263 1.885", "O -3.118 1.933 1.859", "O 0.154 0.727 0.973", "In 1.312 -0.443 -0.367", "O 2.730 1.457 -0.408", "O -0.313 -0.930 -1.921", "O 0.295 -2.171 0.726", "F 0.691 1.486 -1.899", "O 2.677 -1.458 -1.527", "O 2.804 -0.824 1.414", "O -2.654 -0.483 -0.903", "H -0.660 1.982 -1.254", "H -0.558 -1.864 1.218", "H -1.258 -0.833 -1.546", "H -3.501 1.490 2.631", "H 3.586 1.266 -0.825", "H -0.185 -0.112 -2.442", "H -2.186 2.356 -1.439", "H 0.017 -2.876 0.120", "H 0.442 1.652 0.942", "H 2.233 -1.761 -2.333", "H 2.155 1.840 -1.117", "H -1.630 -1.094 2.818", "H 2.899 -0.051 1.995", "H -3.082 -1.306 -0.621", "H 2.485 -1.537 1.991"], "intermediate 1": ["O 2.394 -0.692 -1.568", "In 1.202 1.220 -1.187", "O 2.116 1.389 0.681", "O -0.207 2.896 -0.648", "O -0.480 -0.052 -1.018", "In -1.430 -0.342 0.960", "O 0.481 0.035 2.148", "O -1.847 1.733 0.883", "O -3.421 -0.666 -0.237", "F -2.469 -0.641 2.754", "O 1.751 2.131 -2.940", "O -0.973 -2.387 0.694", "O 1.558 -2.609 0.034", "H 2.091 -1.437 -0.958", "H 2.103 2.311 0.979", "H -0.695 3.239 -1.413", "H -0.914 2.477 -0.005", "H 1.166 0.574 1.611", "H -1.872 2.114 1.772", "H -3.793 -1.555 -0.118", "H -4.129 -0.054 0.025", "H 0.919 -0.800 2.377", "H 2.331 1.537 -3.441", "H 3.346 -0.583 -1.411", "H -1.183 -2.883 1.500", "H 0.581 -2.550 0.294", "H -0.295 -0.921 -1.406", "H 1.669 -3.486 -0.362"], "saddle 2": ["O 2.587 0.703 -2.869", "In 1.149 0.464 -1.416", "O -0.216 2.017 -1.059", "O -0.366 -0.680 -2.655", "O 1.099 -1.225 -0.190", "In -1.693 -0.887 0.979", "O -2.315 -0.871 -1.018", "O -0.440 -0.760 2.632", "O -1.661 1.348 0.918", "F -3.480 -1.348 1.889", "O 2.503 1.422 0.152", "O -0.729 -2.884 0.451", "O 1.324 1.191 2.489", "H 2.279 0.303 -3.696", "H -0.814 2.108 -1.817", "H -0.657 -0.197 -3.444", "H -1.162 -3.312 -0.306", "H -2.905 -0.115 -1.163", "H -0.026 -1.619 2.803", "H -1.249 1.727 1.712", "H -1.077 1.658 0.115", "H 0.677 0.420 2.547", "H 1.611 -1.074 0.618", "H 2.075 1.351 1.063", "H 0.097 -2.415 0.088", "H 2.642 2.369 -0.007", "H 1.941 1.072 3.226", "H -1.194 -0.767 -2.044"], "the products' complex": ["O 2.450 0.066 0.033", "In 1.560 0.232 -1.847", "O 0.472 2.076 -1.210", "O 2.433 1.187 -3.445", "O -0.233 -0.803 -2.067", "In -1.206 -0.050 1.892", "O -0.552 1.778 1.063", "O -2.141 -1.812 2.506", "O -1.949 -0.578 -0.185", "F -0.624 0.559 3.815", "O 2.758 -1.740 -2.332", "O 0.747 -1.117 1.537", "O -3.303 1.013 2.076", "H 2.586 0.948 0.410", "H 0.030 1.954 -0.267", "H 3.013 0.567 -3.912", "H 0.626 -2.006 1.168", "H -0.044 2.278 1.719", "H -1.957 -1.949 3.446", "H -2.600 0.064 -0.509", "H -1.247 -0.670 -0.930", "H -3.850 0.649 2.792", "H -0.073 -1.732 -2.289", "H 2.621 -2.435 -1.666", "H 1.434 -0.642 0.937", "H 2.515 -2.148 -3.180", "H -3.232 1.964 2.264", "H -0.233 2.349 -1.818"]}, "run_times": ["search by a learned potential (OrbMol-v2) plus a model of solvation (28 atoms): 733 s on 32 vCPUs (AMD EPYC).", "convergence of saddles, with the descents to their ends, by B3LYP-D4 in C-PCM water, in PySCF, 6 runs (28 atoms): 464 to 962 s each on 16 vCPUs (AMD EPYC, Intel Xeon).", "relaxation of the lowest candidates by B3LYP-D4 in C-PCM water, in PySCF, 7 runs (28 atoms): 63 to 529 s each on 16 vCPUs (AMD EPYC).", "search by a learned potential (OrbMol-v2) plus a model of solvation, 7 runs (11 to 28 atoms): 74 to 3,210 s each on 16 vCPUs (AMD EPYC, Intel Xeon).", "vibrations by B3LYP-D4 in C-PCM water, in PySCF, 5 runs (28 atoms): 707 to 1,159 s each on 32 vCPUs (AMD EPYC).", "def2-TZVPD single points in PySCF, in four functionals in SMD water, and in ωB97M-V also in C-PCM and a vacuum, 12 runs (28 atoms): 606 to 1,091 s each on 8 vCPUs (AMD EPYC, Intel Xeon).", "relaxation of the lowest candidates by B3LYP-D4 in C-PCM water, in PySCF, 2 runs (17 atoms): 216 to 218 s each on 8 vCPUs (AMD EPYC, Intel Xeon).", "vibrations by B3LYP-D4 in C-PCM water, in PySCF, 2 runs (17 atoms): 328 to 355 s each on 16 vCPUs (AMD EPYC).", "def2-TZVPD single points in PySCF, in four functionals in SMD water, and in ωB97M-V also in C-PCM and a vacuum, 7 runs (2 to 17 atoms): 11 to 475 s each on 4 vCPUs (AMD EPYC, Intel Xeon).", "relaxation of the lowest candidates by B3LYP-D4 in C-PCM water, in PySCF, 9 runs (2 to 11 atoms): 12 to 154 s each on 4 vCPUs (AMD EPYC, Intel Xeon).", "vibrations by B3LYP-D4 in C-PCM water, in PySCF, 5 runs (2 to 11 atoms): 7 to 196 s each on 4 vCPUs (AMD EPYC, Intel Xeon).", "search by a learned potential (OrbMol-v2) plus a model of solvation, 3 runs (2 to 10 atoms): 11 to 211 s each on 4 vCPUs (AMD EPYC)."]}